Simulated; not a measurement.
{"formula": "V3S5", "space_group": "P-1", "property": "lattice thermal conductivity", "of": {"temperature_K": 300}, "method": {"name": "harmonic phonons by finite displacements in r²SCAN", "program": "Our DFT code for the forces and phonopy 4.13 for the interpolation, with our own scripts for the force constants and sums", "known_error": "In our tests of r²SCAN, 11 of 136 crystals with a measured structure had an imaginary mode, and in 7 crystals whose lowest mode was at 20i to 73i cm⁻¹, VASP's lay within 9 cm⁻¹ of it."}, "notes": ["The electrons are smeared by 0.15 eV, which weakens any anomaly that comes from the Fermi surface.", "The k-points can move a metal's low modes far: in our tests a denser mesh raised one by half in one metal, and made a large imaginary one real in another.", "Wavevectors q are in the reciprocal axes of the conventional cell.", "The remaining notes are on the crystal's structure and ground state.", "Without a U, r²SCAN can turn an insulating sulfide or selenide with moments into a metal, as r²SCAN did GaV₄S₈ in our tests, though most such metals had no gap in HSE06 either.", "r²SCAN can give a metal moments that are too large, or that the real one lacks, and can choose the wrong order.", "r²SCAN's large moments on V made several metals' volumes over 5% too large in our tests."], "caution": "Some of these results are doubtful; see the notes after them.", "structure": {"cell": {"a": 5.937, "b": 6.614, "c": 8.14, "alpha": 105.81, "beta": 111.58, "gamma": 91.55}, "sites": [["V", "1a", 0, 0, 0], ["V", "1e", 0.5, 0.5, 0], ["V", "2i", 0.1045, 0.7019, 0.2282], ["V", "2i", 0.3302, 0.0933, 0.5947], ["S", "2i", 0.0172, 0.9589, 0.6948], ["S", "2i", 0.1989, 0.4343, 0.6979], ["S", "2i", 0.2065, 0.3569, 0.0929], ["S", "2i", 0.3716, 0.8426, 0.1007], ["S", "2i", 0.4192, 0.746, 0.5118]], "relaxed_in": "r²SCAN", "starting_structure": "a calculated one from the Materials Project"}, "values": {"conductivity_W_per_m_K": null}, "ground_state": {"method": "r²SCAN", "program": "our DFT code", "energy_above_hull_meV_per_atom": 25, "magnetic_order": "ferromagnetic", "kind_of_order_is_decided_in_this_method": false}, "notes_on_the_results": {"notes": ["No conductivity was calculated, since the Boltzmann equation needs every phonon to be real.", "The imaginary modes weren't calculated again with more k-points, although too few can make one where the bands are steep.", "There are imaginary modes at 8 of the 8 wavevectors that were calculated. The lowest calculated mode is 144i cm⁻¹ at q = (1/2, 1/2, 1/2). It has 73% of its kinetic energy on V and 27% on S. V moves furthest. So in r²SCAN the crystal would distort at 0 K, but that functional can invent such a mode in a magnetic metal. In our test it gave a stable ferromagnet (hcp Co) a mode of about 250i cm⁻¹ in two codes, where PBEsol has a real one at 266 cm⁻¹.", "The remaining notes are on the crystal's structure and ground state.", "The magnetic order is undecided, since the lowest states are too close to rank with confidence."]}, "run_times": {"this_property": ["Our DFT code, r²SCAN single point, 234 runs (spin-polarised): from 41 s (16 atoms, 288 k-points) to 4.6 min (32 atoms, 144 k-points) on 16 vCPUs, summing to 10 h.", "phonopy, phonon spectrum and thermal properties from given force constants (16 atoms): 3 s on 4 vCPUs (Intel Xeon).", "phonopy, phonon density of states from given force constants (16 atoms): 2 s on 4 vCPUs (Intel Xeon).", "Together these used 168 vCPU-hours."]}}